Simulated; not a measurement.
{"formula": "ScMnIn5", "space_group": "P4/mmm", "property": "plasma frequency and Fermi velocity", "method": {"name": "r²SCAN", "program": "The DFT code and BoltzTraP2 26.3.1", "known_error": "In our tests on 28 metals, its plasma frequencies missed the measured ones by 13% in the median and were mostly too high, most of all in the magnets Fe and FeSn, at 1.7 and 2.6 times the measured."}, "notes": ["BoltzTraP2 interpolated the bands from 1080 irreducible k-points. The sums over the Fermi surface are at 300 K, without spin–orbit coupling. The plasma frequency is Drude's, unscreened. All electrons are taken to have one mean free path λ, which isn't calculated. Correlations that make electrons heavier are left out.", "These are the figures of the magnetic order that is given, and can change much with that order.", "The remaining notes are on the crystal's structure and ground state.", "r²SCAN can give a metal moments that are too large, or that the real one lacks, and can choose the wrong order."], "values": {"plasma_frequency_eV": 3.89, "rms_fermi_velocity_1e5_m_per_s": 5.61, "resistivity_times_mean_free_path_1e-16_ohm_m2": 19.3}, "structure": {"cell": {"a": 4.637, "c": 7.362}, "sites": [["Sc", "1a", 0, 0, 0], ["Mn", "1b", 0, 0, 0.5], ["In", "1c", 0.5, 0.5, 0], ["In", "4i", 0, 0.5, 0.2918]], "relaxed_in": "r²SCAN", "starting_structure": "a calculated one from the Alexandria database"}, "ground_state": {"method": "r²SCAN", "program": "dft", "energy_above_hull_meV_per_atom": 5, "magnetic_order": "antiferromagnetic"}, "notes_on_the_results": {"notes": ["On their own k-mesh, these sums have 0.42 states per eV and atom at the Fermi level.", "The resistivity times λ is 19.4 × 10⁻¹⁶ Ω m² in the ab plane and 19.3 along c, with a harmonic mean of 19.3."]}, "run_times": {"this_property": ["r²SCAN single point with band energies, 10 runs (14 atoms, 288 k-points, spin-polarised): from 9 s (bands at 36 k-points) to 1.8 min (bands at 320 k-points) on 16 vCPUs, summing to 7.2 min.", "BoltzTraP2, band interpolation and Boltzmann transport, 5 runs (14 atoms): from 8 s (12 bands, 36 irreducible k-points) to 16 s (16 bands, 1,080 irreducible k-points) on 4 vCPUs, summing to 52 s.", "Together these used 2.0 vCPU-hours."]}}